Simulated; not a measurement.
{"formula": "MoCr2C", "space_group": "Cmcm", "property": "orbital make-up of the electronic states", "method": {"name": "r²SCAN, with Löwdin's projections of the states", "program": "our DFT code", "known_error": "In our tests on 61 crystals, our DFT code and VASP agreed within 0.05 eV on a centre and 1 point on a share nine times in ten, but another choice of orbitals often changes a share by 10 to 60% of itself, and typically moves a centre by 0.1 eV, or by 0.3 for an early metal's d and 0.7 for a metal's p."}, "notes": ["Our DFT code projects the states on free atoms' orbitals, made orthogonal by Löwdin's method, and our own script averages over energy, so counts and shares are approximate.", "A shell's centre is the mean energy of the middle 80% of its filled states, over all its element's atoms, and its marks are the means around their 10% and 90% points. Its count includes its share of the bonds, so a formally empty shell has one too.", "Energies are from the Fermi level, and states are counted down to −17 eV. A shell may have gaps between its marks, so its centre is a mean and needn't be a level. Weight in a distant band can pull a mark far out, and the centre too.", "Densities of states are of both spins, and are converged to about 5%, except beside narrow peaks and in dips. Those at the Fermi level are averaged over about 0.1 eV, so beside a steep edge they take in its tail.", "The rest of the states lies in shells that aren't named, such as most elements' outer s, or in no orbital, as between the atoms. Most metals' empty p shells aren't projected on, so their neighbours' counts and shares take in part of that weight.", "The remaining notes are on the crystal's structure and ground state.", "r²SCAN puts the magnetic metals Cr, Fe and Co too low in energy beside many of their compounds, so one that has been made can seem unstable, most of all where that element is among its competing phases."], "values": {"filled_shells": {"Mo 4d": {"electrons_per_atom": 5.1, "centre_eV": -3.31, "lower_mark_eV": -6.5, "upper_mark_eV": -0.9}, "Cr 3d": {"electrons_per_atom": 5.1, "centre_eV": -2.65, "lower_mark_eV": -5.9, "upper_mark_eV": -0.5}, "C 2p": {"electrons_per_atom": 3.3, "centre_eV": -5.49, "lower_mark_eV": -7.0, "upper_mark_eV": -2.8}}, "states_at_the_fermi_level_per_eV_per_atom": 0.67, "mean_states_per_eV_per_atom_in_ranges_from_the_fermi_level": {"−1.5 to 0 eV": 0.63, "−0.3 to 0 eV": 0.71, "0 to 0.3 eV": 0.72, "0 to 1.5 eV": 1.03}, "shares_at_the_fermi_level_percent": {"Cr 3d": 75, "Mo 4d": 20, "C 2p": 3, "the rest": 3}, "states_at_the_fermi_level_per_eV_per_atom_of_its_element": {"Mo 4d": 0.55, "Cr 3d": 1.01, "C 2p": 0.068}}, "structure": {"cell": {"a": 2.923, "b": 8.537, "c": 6.708}, "sites": [["Mo", "4c", 0, 0.0602, 0.25], ["Cr", "8f", 0, 0.3503, 0.0589], ["C", "4c", 0, 0.7661, 0.25]], "relaxed_in": "r²SCAN", "starting_structure": "a calculated one from the Alexandria database"}, "ground_state": {"method": "r²SCAN", "program": "our DFT code", "energy_above_hull_meV_per_atom": 162, "magnetic_order": "none"}, "notes_on_the_results": {"notes": ["Within 1.5 eV of the Fermi level the density of states, per eV and atom and averaged over about 0.1 eV, is highest (1.52) at +1.40 eV. Within 1.5 eV of the Fermi level it is lowest (0.50) at −0.90 eV."]}, "run_times": {"this_property": ["Our DFT code, r²SCAN single point with density of states (8 atoms, 1,014 k-points, 5,760-point k-mesh for the density of states): 24 s on 16 vCPUs (AMD EPYC)."]}}